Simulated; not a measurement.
{"formula": "Al", "space_group": "Fm-3m", "property": "the elastic constants, and the bulk, shear and Young's moduli", "method": {"name": "small strains, starting from the crystal as relaxed in LDA", "program": "our DFT code", "run_in": "LDA", "as_run": ["Our DFT code strained the relaxed crystal, in LDA."], "in_general": "The cell is strained slightly along each independent direction, its atoms are relaxed, and the elastic constants are read from the stresses, in the ground state's own method and magnetic order. The moduli are Hill's means for a dense polycrystal at 0 K. They say how a perfect crystal gives at first, and nothing of when it yields or breaks. Our DFT code, VASP or ABINIT gives the forces and stresses, and our own scripts fit the constants to them. Outside our DFT code they also relax the atoms, and they correct VASP's stress for its cutoff."}, "notes": ["Our DFT code strained the relaxed crystal, in LDA."], "structure": {"cell": {"a": 3.982}, "sites": [["Al", "4a", 0, 0, 0]], "relaxed_in": "LDA", "starting_structure": "a measured one from the Crystallography Open Database"}, "values": {"bulk_modulus_in_GPa": 85, "shear_modulus_in_GPa": 33, "Young's_modulus_in_GPa": 89}, "notes_on_the_results": {"notes": ["Elastic constants in GPa (atoms relaxed under strains of about 2%): C₁₁ = 124, C₁₂ = 65.9, C₄₄ = 36.6.", "A polycrystal, by Hill's mean: bulk modulus 85.4 GPa, shear modulus 33.5 GPa, Young's modulus 88.8 GPa, Poisson's ratio 0.33."]}, "run_times": {"this_calculation": ["Our DFT code, LDA relaxation in a fixed cell for the elastic constants, 2 runs (1 atom, 29×29×29 k-mesh, 1 step): 4 s each on 4 vCPUs (AMD EPYC)."]}}